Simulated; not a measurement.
{"formula": "Nb2Co", "space_group": "I4/mcm", "property": "plasma frequency and Fermi velocity", "method": {"name": "r²SCAN", "program": "The DFT code and BoltzTraP2 26.3.1", "known_error": "In our tests on 28 metals, its plasma frequencies missed the measured ones by 13% in the median and were mostly too high, most of all in the magnets Fe and FeSn, at 1.7 and 2.6 times the measured."}, "notes": ["BoltzTraP2 interpolated the bands from 550 irreducible k-points. The sums over the Fermi surface are at 300 K, without spin–orbit coupling. The plasma frequency is Drude's, unscreened. All electrons are taken to have one mean free path λ, which isn't calculated. Correlations that make electrons heavier are left out."], "values": {"plasma_frequency_eV": 3.73, "rms_fermi_velocity_1e5_m_per_s": 3.21, "resistivity_times_mean_free_path_1e-16_ohm_m2": 12.6, "lowest_plasma_frequency_eV": 3.71, "highest_plasma_frequency_eV": 3.74, "resistivity_times_mean_free_path_along_best_axis_1e-16_ohm_m2": 11.6, "resistivity_times_mean_free_path_along_worst_axis_1e-16_ohm_m2": 13.2}, "structure": {"cell": {"a": 6.078, "c": 5.002}, "sites": [["Nb", "8h", 0.1603, 0.6603, 0], ["Co", "4a", 0, 0, 0.25]], "relaxed_in": "r²SCAN", "starting_structure": "a calculated one, made by putting other elements into a structure from the Materials Project or the Crystallography Open Database and relaxing it with the learned potential PET-OMat"}, "ground_state": {"method": "r²SCAN", "program": "dft", "energy_above_hull_meV_per_atom": 0, "magnetic_order": "none"}, "notes_on_the_results": {"notes": ["The plasma frequency is 3.74 eV in the ab plane and 3.71 along c, with a root mean square of 3.73.", "The resistivity times λ is 13.2 × 10⁻¹⁶ Ω m² in the ab plane and 11.6 along c, with a harmonic mean of 12.6."]}, "run_times": {"this_property": ["r²SCAN single point with band energies, 4 runs (6 atoms, 8×8×8 k-mesh): from 9 s (bands at 196 k-points) to 12 s (bands at 320 k-points) on 4 vCPUs (AMD EPYC), summing to 43 s.", "r²SCAN single point with band energies (6 atoms, 8×8×8 k-mesh, bands at 550 k-points): 8 s on 16 vCPUs (AMD EPYC).", "BoltzTraP2, band interpolation and Boltzmann transport, 3 runs (6 atoms): from 4 s (7 bands, 84 irreducible k-points) to 6 s (6 bands, 550 irreducible k-points) on 4 vCPUs (Intel Xeon), summing to 14 s.", "Together these used 5.9 vCPU-minutes."]}}